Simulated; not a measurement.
{"formula": "Tl3Cr2USe6", "space_group": "C2/m", "property": "orbital make-up of the electronic states", "method": {"name": "r²SCAN+rVV10, with Löwdin's projections of the states", "program": "our DFT code", "known_error": "In our tests on 61 crystals, our DFT code and VASP agreed within 0.05 eV on a centre and 1 point on a share nine times in ten, but another choice of orbitals often changes a share by 10 to 60% of itself, and typically moves a centre by 0.1 eV, or by 0.3 for an early metal's d and 0.7 for a metal's p."}, "notes": ["Our DFT code projects the states on free atoms' orbitals, made orthogonal by Löwdin's method, and our own script averages over energy, so counts and shares are approximate.", "A shell's centre is the mean energy of the middle 80% of its filled states, over all its element's atoms, and its marks are the means around their 10% and 90% points. Its count includes its share of the bonds, so a formally empty shell has one too.", "In reality the 5f states of U are much changed by spin–orbit coupling and by correlation, which are left out, so their figures are only a rough guide.", "Densities of states are of both spins, and are converged to about 5%, except beside narrow peaks and in dips. Those at the Fermi level are averaged over about 0.1 eV, so beside a steep edge they take in its tail.", "The rest of the states lies in shells that aren't named, such as most elements' outer s, or in no orbital, as between the atoms. Most metals' empty p shells aren't projected on, so their neighbours' counts and shares take in part of that weight.", "The d shell of U is wide enough to take in part of the neighbours' states, so its weight in the filled states and at the Fermi level can be too high.", "These states are calculated without spin–orbit coupling, which would split Se 4p and Tl 6p.", "The remaining notes are on the crystal's structure and ground state.", "A partly filled 5f shell has several states in r²SCAN, and a calculation can end in one that is up to 0.1 eV per atom above the lowest, with another gap and another ranking of the magnetic orders.", "The ground state's moments on uranium are the spins alone, without the orbital moments that spin–orbit coupling brings. The real moments on uranium, and their order, may be quite different, or they may vanish.", "r²SCAN puts the filled 5f levels of uranium too high and the empty ones too low, which can close a gap, and then makes its magnetic order unreliable.", "Without a U, r²SCAN+rVV10 can turn an insulating sulfide or selenide with moments into a metal, as r²SCAN did GaV₄S₈ in our tests, though most such metals had no gap in HSE06 either.", "r²SCAN+rVV10 can give a metal moments that are too large, or that the real one lacks, and can choose the wrong order."], "values": {"filled_shells": {"Tl 6s": {"electrons_per_atom": 1.8, "centre_eV": -5.62, "lower_mark_eV": -7.4, "upper_mark_eV": -2.1}, "Tl 6p": {"electrons_per_atom": 1.0, "centre_eV": null, "lower_mark_eV": null, "upper_mark_eV": -1.5}, "Cr 3d": {"electrons_per_atom": 4.7, "centre_eV": -2.62, "lower_mark_eV": -4.5, "upper_mark_eV": -1.3}, "U 6d": {"electrons_per_atom": 2.3, "centre_eV": null, "lower_mark_eV": null, "upper_mark_eV": -2.1}, "U 5f": {"electrons_per_atom": 3.0, "centre_eV": -0.83, "lower_mark_eV": -2.7, "upper_mark_eV": -0.2}, "Se 4p": {"electrons_per_atom": 4.5, "centre_eV": -3.33, "lower_mark_eV": -5.4, "upper_mark_eV": -1.7}}, "states_at_the_fermi_level_per_eV_per_atom": 0.33, "mean_states_per_eV_per_atom_in_ranges_from_the_fermi_level": {"−1.5 to 0 eV": 0.31, "−0.3 to 0 eV": 0.27, "0 to 0.3 eV": 0.26, "0 to 1.5 eV": 0.61}, "shares_at_the_fermi_level_percent": {"U 5f": 32, "Cr 3d": 24, "Tl 6p": 18, "Se 4p": 17, "U 6d": 2, "Tl 6s": 1, "the rest": 6}, "states_at_the_fermi_level_per_eV_per_atom_of_its_element": {"Tl 6s": 0.018, "Tl 6p": 0.24, "Cr 3d": 0.47, "U 6d": 0.061, "U 5f": 1.25, "Se 4p": 0.11}}, "structure": {"cell": {"a": 6.723, "b": 11.606, "c": 8.09, "beta": 106.4}, "sites": [["Tl", "2a", 0, 0, 0], ["Tl", "4g", 0, 0.3421, 0], ["Cr", "4h", 0, 0.1666, 0.5], ["U", "2d", 0, 0.5, 0.5], ["Se", "4i", 0.2035, 0, 0.6871], ["Se", "8j", 0.2446, 0.3202, 0.6932]], "relaxed_in": "r²SCAN+rVV10", "starting_structure": "a calculated one from the Alexandria database"}, "ground_state": {"method": "r²SCAN+rVV10", "program": "our DFT code", "energy_above_hull_meV_per_atom": 19, "magnetic_order": "ferromagnetic"}, "notes_on_the_results": {"notes": ["Part of Tl 6p lies far down, among the s bands, which pull its lower mark down to −13.5 eV, and can pull its centre too, which comes out at −5.42 eV, so neither is given as a value.", "Part of U 6d lies far down, among the s bands, which pull its lower mark down to −13.6 eV, and can pull its centre too, which comes out at −5.14 eV, so neither is given as a value.", "Energies are from the Fermi level, and states are counted down to −12 eV, or −17 for Tl 6s, Tl 6p, Cr 3d, U 6d and Se 4p. A shell may have gaps between its marks, so its centre is a mean and needn't be a level. Weight in a distant band can pull a mark far out, and the centre too.", "Within 1.5 eV of the Fermi level the density of states, per eV and atom and averaged over about 0.1 eV, is highest (1.48) at +1.45 eV. Within 1.5 eV of the Fermi level it is lowest (0.018) at −0.80 eV."]}, "run_times": {"this_property": ["Our DFT code, r²SCAN+rVV10 single point with density of states (12 atoms, 245 k-points, 1,296-point k-mesh for the density of states, spin-polarised): 5.1 min on 16 vCPUs (Intel Xeon)."]}}